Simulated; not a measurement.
{"formula": "AuZrF6", "space_group": "P-1", "property": "altermagnetism and spin splitting", "method": {"name": "r²SCAN+rVV10", "program": "dft", "known_error": "Its classing of a given order agreed with a second analysis for all 137 antiferromagnets in our tests, so it is as sure as the calculated order and structure."}, "notes": ["In the calculated order, spins are opposed in all of the Au–Au pairs at 4.90 Å and in none at 5.11 Å. The real crystal's pattern can be another.", "The values leave out spin–orbit coupling.", "The remaining notes are on the crystal's structure and ground state.", "Without a U, the gap in r²SCAN+rVV10 of a compound with moments on an open d shell can be several times too narrow.", "With spin–orbit coupling a gap in r²SCAN+rVV10 is usually too narrow, so it needn't be nearer the real one than the gap without.", "r²SCAN+rVV10 can choose the wrong magnetic order, or give one to a crystal that really has none."], "caution": "The crystal's structure or ground state is in some doubt; see the notes after the results.", "structure": {"cell": {"a": 4.904, "b": 5.193, "c": 5.762, "alpha": 86.44, "beta": 69.09, "gamma": 60.68}, "sites": [["Au", "1a", 0, 0, 0], ["Zr", "1g", 0, 0.5, 0.5], ["F", "2i", 0.1185, 0.1524, 0.2634], ["F", "2i", 0.2139, 0.2046, 0.7209], ["F", "2i", 0.4286, 0.4757, 0.2849]], "relaxed_in": "r²SCAN+rVV10", "starting_structure": "a calculated one from the Alexandria database"}, "values": {"is_altermagnet": false, "largest_spin_moment_within_a_sphere_μB": 0.62}, "ground_state": {"method": "r²SCAN+rVV10", "program": "dft", "energy_above_hull_meV_per_atom": 143, "magnetic_order": "antiferromagnetic"}, "notes_on_the_results": {"notes": ["It isn't an altermagnet, since a translation takes one spin's atoms to the other's, which makes the two spins' bands the same at every k-point. None of the orders that were searched is one.", "The remaining notes are on the crystal's structure and ground state.", "Learned potentials relaxed some other structures of this formula and put them higher, and DFT didn't calculate them, so one may still be lower."]}}